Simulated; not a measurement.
{"formula": "Rb2BaZn2O4", "space_group": "C2/m", "property": "refractive index and optical absorption", "method": {"name": "r²SCAN by independent particles, moved to HSE06's gap, without excitons, local fields, phonons or spin–orbit coupling", "program": "dft", "known_error": "In our tests on 54 crystals with direct gaps over 1.2 eV, it missed the refractive index measured below the gap by 3% on average, while Abbe numbers were about a quarter too high, and absorption near the edge was often only half the measured."}, "notes": ["The onsets share the error of HSE06's gap. In our tests on 31 oxides and halides of Zn, Cd, Ga, In, Ge, Sn or Sb, HSE06's gap was nearly always narrower than the measured one, by 0.55 eV on average.", "The remaining notes are on the crystal's structure and ground state.", "The gap of an oxide of Zn, Cd, In or tetravalent Sn in r²SCAN is often half the real one."], "structure": {"cell": {"a": 12.771, "b": 3.766, "c": 9.623, "beta": 132.02}, "sites": [["Rb", "4i", 0.1572, 0, 0.7603], ["Ba", "2a", 0, 0, 0], ["Zn", "4i", 0.357, 0, 0.6286], ["O", "4i", 0.2316, 0, 0.3623], ["O", "4i", 0.4525, 0, 0.1482]], "relaxed_in": "r²SCAN", "starting_structure": "a calculated one from the Alexandria database"}, "values": {"refractive_index_at_long_wavelengths": 1.8, "electronic_permittivity": 3.23, "refractive_index_at_589_nm": 1.84, "refractive_index_at_589_nm_by_polarisation": {"at 14° from a": 1.8, "along b": 1.84, "at 56° from c": 1.88}, "birefringence_at_long_wavelengths": 0.08, "birefringence_at_589_nm": 0.087, "abbe_number": 25, "onset_of_direct_absorption_at_1_per_μm_eV": 3.54, "onset_above_band_gap_eV": 0.27, "onset_of_direct_absorption_at_10_per_μm_eV": 4.64, "direct_absorption_at_589_nm_per_μm": 0, "efficiency_of_an_ideal_solar_cell_0.5_μm_thick_by_direct_absorption_percent": 1.0}, "ground_state": {"method": "r²SCAN", "program": "dft", "energy_above_hull_meV_per_atom": 41, "magnetic_order": "none"}, "notes_on_the_results": {"notes": ["Every transition is moved up by 1.01 eV, which makes the least direct gap 3.47 eV, as in HSE06. The band gap in HSE06 is 3.27 eV, and without phonons nothing is absorbed between the two.", "The transition across r²SCAN's least direct gap, at Γ, is weak: its Kane energy 2|p|²/m is 0.84 eV, as a mean over polarisations. The first transition at that point whose mean Kane energy is 1 eV or more lies 1.03 eV higher.", "Some polarisation reaches 1 per μm at 3.48 eV, and at 3.73 eV all of them do, a spread of 0.24 eV. The first polarisation lies at 17° from a and the last at 55° from c, 85° apart.", "Up to 10 eV, the mean ε₂, smoothed by 0.1 eV, has peaks of 2.6 at 7.2 eV and 2.6 at 8.6 eV."]}, "run_times": {"this_property": ["HSE06 single point with band energies (9 atoms, 60 k-points, bands at 4 k-points): 13 s on 16 vCPUs (Intel Xeon).", "r²SCAN single point with independent-particle optics (9 atoms, 108 k-points, 78 bands, k·p interpolation between the k-points): 52 s on 4 vCPUs (Intel Xeon).", "r²SCAN single point with independent-particle optics (9 atoms, 108 k-points, 1 k-point for the optics, 20 empty bands): 23 s on 4 vCPUs (Intel Xeon).", "Together these used 8.5 vCPU-minutes."]}}